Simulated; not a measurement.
{"formula": "Tl2CuPSe4", "space_group": "I-4", "property": "spin–orbit splittings at the band edges", "method": {"name": "r²SCAN with spin–orbit coupling", "program": "dft", "known_error": "In our tests on 11 semiconductors with no atom heavier than tellurium, r²SCAN's split-off energies were typically 5% under the measured ones (in Carrier and Wei, arXiv:cond-mat/0403409), while its gaps are usually too narrow, and its spin splittings have had only one test against measurement (Sakano et al., arXiv:1205.3005)."}, "notes": ["The bands, and so the gap, were made self-consistent with spin–orbit coupling, with no atom moved.", "Coordinates of k are in the reciprocal axes of the conventional cell.", "The remaining notes are on the crystal's structure and ground state.", "r²SCAN+rVV10 puts Cu's and Ag's filled d levels too high, so such a compound's gap is typically 0.6 to 1.1 eV too narrow, and can close."], "values": {"r²SCAN_gap_without_the_coupling_eV": 0.96, "r²SCAN_gap_with_the_coupling_eV": 0.87, "valence_top_at": "near k = (0, 0, 0.83)", "conduction_bottom_at": "zone-boundary point k = (0.5, 0.5, 0.5)", "valence_spin_splitting_meV": 0, "conduction_spin_splitting_meV": 88}, "structure": {"cell": {"a": 7.304, "c": 7.807}, "sites": [["Tl", "2a", 0, 0, 0], ["Tl", "2c", 0, 0.5, 0.25], ["Cu", "2b", 0, 0, 0.5], ["P", "2d", 0, 0.5, 0.75], ["Se", "8g", 0.1398, 0.2752, 0.6027]], "relaxed_in": "r²SCAN+rVV10", "starting_structure": "a calculated one from the Alexandria database"}, "ground_state": {"method": "r²SCAN+rVV10", "program": "dft", "energy_above_hull_meV_per_atom": 42, "magnetic_order": "none"}, "notes_on_the_results": {"notes": ["Without the coupling, neither edge is a threefold level that lies clear of the other bands, so no split-off energy is given.", "Spins at the valence edge: the band's two branches lie within 1 meV of each other. The edge lies 0.134 Å⁻¹ from the zone-boundary point k = (0, 0, 1), where time reversal makes them meet, and 3.5 meV higher than the band there. That is more than the splitting, so the edge has been moved by something else, and no linear coefficient describes it. Close to that point the band's branches part by 2αk, with α of 0.08 eV Å across [0 0 1] and next to nothing along it, which doesn't count as the edge's.", "Spins at the conduction edge: the band's two branches lie 88 meV apart, with their spins along [0 0 1]. The edge is a valley away from the k-points at which time reversal makes them meet, so it has no linear coefficient."]}, "run_times": {"this_property": ["r²SCAN single point, 2 runs (8 atoms): 11 s (4×4×4 k-mesh) and 22 s (192 k-points) on 4 vCPUs (Intel Xeon).", "r²SCAN single point with band energies, 2 runs (8 atoms, 4×4×4 k-mesh): 16 s (bands at 7 k-points) and 23 s (bands at 43 k-points) on 4 vCPUs (Intel Xeon).", "r²SCAN+SOC single point with band energies (8 atoms, 4×4×4 k-mesh, with a search for the band edges over many further k-points): 47 s on 16 vCPUs (Intel Xeon).", "Together these used 17 vCPU-minutes."]}}